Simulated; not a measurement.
{"formula": "SrAl2Cl8", "space_group": "P2/c", "property": "one free layer's structure and bands, and the energy to peel it off the crystal", "method": {"name": "r²SCAN+rVV10, with HSE06 for the gap that is marked so", "program": "dft", "known_error": "In our tests its exfoliation energies lay within the wide scatter of measurements for three crystals and 35% under the one measurement for a fourth, the gaps of 11 monolayers were on average a fifth narrower than tunnelling spectra give on a substrate (which itself narrows them), and the ionisation energies of three dichalcogenides were within 0.15 eV of the usual values on a substrate, so that with the narrow gaps their affinities came out 0.4 to 0.6 eV too large, while wide-gap BN's ionisation energy was 1.5 eV too small. Those tests were all without HSE06."}, "notes": ["Energies are for each Å² that the layer has in the crystal.", "The layer's values leave out spin–orbit coupling.", "The shortest contact between the crystal's layers is Cl–Cl.", "The layer was relaxed with about 14 Å of vacuum between its images, keeping its symmetry, and wasn't tested for distortions or unstable vibrations. Its cell is converged to about 0.3% by its stress, with any steps made between relaxations in fixed cells.", "The space group and the ground state are the bulk crystal's, as are the sizes of the errors in the later notes, though their warnings about the method hold for the layer too.", "The remaining notes are on the crystal's structure and ground state.", "The gap of a halide in r²SCAN+rVV10 is typically 25 to 35% too narrow, by our tests."], "caution": "Some of these results are doubtful; see the notes after them.", "values": {"exfoliation_energy_meV_per_Å2": 8.5, "exfoliation_energy_meV_per_atom": 35, "layer_band_gap_eV": 6.38, "layer_gap_is_direct": true, "layer_valence_top_at": "Γ", "layer_conduction_bottom_at": "Γ", "layer_band_gap_hse06_eV": 7.07, "layer_ionisation_energy_eV": 8.36, "layer_electron_affinity_eV": 1.98, "layer_magnetic_order": "none", "layer_thickness_between_outermost_nuclei_Å": 4.97, "layer_strain_when_freed_percent": {"least": -3.3, "greatest": -0.1}, "layer_spacing_in_the_crystal_Å": 6.7, "shortest_contact_between_layers_Å": 3.68}, "structure": {"free_layer": {"layer_group_in_its_standard_setting": "p2/b11", "cell": {"a": 6.954, "b": 12.412, "gamma": 90.0}, "columns": ["element", "x", "y", "height_Å"], "atoms": [["Sr", 0.1495, 0.25, 0.0], ["Sr", 0.8505, 0.75, 0.0], ["Al", 0.2669, 0.9173, -1.381], ["Al", 0.7331, 0.4173, -1.381], ["Al", 0.2669, 0.5827, 1.381], ["Al", 0.7331, 0.0827, 1.381], ["Cl", 0.0403, 0.8404, -2.485], ["Cl", 0.9597, 0.3404, -2.485], ["Cl", 0.2934, 0.0838, -1.93], ["Cl", 0.7066, 0.5838, -1.93], ["Cl", 0.46, 0.3435, -1.767], ["Cl", 0.54, 0.8435, -1.767], ["Cl", 0.1878, 0.601, -0.682], ["Cl", 0.8122, 0.101, -0.682], ["Cl", 0.1878, 0.899, 0.682], ["Cl", 0.8122, 0.399, 0.682], ["Cl", 0.46, 0.1565, 1.767], ["Cl", 0.54, 0.6565, 1.767], ["Cl", 0.2934, 0.4162, 1.93], ["Cl", 0.7066, 0.9162, 1.93], ["Cl", 0.0403, 0.6596, 2.485], ["Cl", 0.9597, 0.1596, 2.485]], "relaxed_in": "r²SCAN+rVV10"}, "bulk_crystal": {"cell": {"a": 6.709, "b": 6.959, "c": 12.832, "beta": 92.23}, "sites": [["Sr", "2e", 0, 0.1703, 0.25], ["Al", "4g", 0.182, 0.2564, 0.9139], ["Cl", "4g", 0.1222, 0.171, 0.6175], ["Cl", "4g", 0.2654, 0.4935, 0.3279], ["Cl", "4g", 0.235, 0.3273, 0.0754], ["Cl", "4g", 0.3521, 0.0107, 0.8676]], "relaxed_in": "r²SCAN+rVV10", "starting_structure": "a calculated one from the Materials Project"}}, "ground_state": {"method": "r²SCAN+rVV10", "program": "dft", "energy_above_hull_meV_per_atom": 0, "magnetic_order": "none"}, "notes_on_the_results": {"notes": ["Where the edges lie is less sure than the gap, since other valleys may come close.", "In HSE06, by the DFT code, at the same positions and without spin–orbit coupling, the layer's gap is 7.07 eV, direct or nearly so. The crystal's gap in HSE06 is 6.75 eV."]}, "run_times": {"this_property": ["r²SCAN+rVV10 single point, 10 runs (22 atoms, 32 k-points): 5 to 9 s each on 16 vCPUs (AMD EPYC), summing to 76 s.", "r²SCAN+rVV10 single point, 2 runs (22 atoms, 8 k-points, cell with vacuum): 30 s each on 4 vCPUs (AMD EPYC).", "r²SCAN+rVV10 relaxation in a fixed cell, 6 runs (22 atoms, 8 k-points, cell with vacuum): from 18 s (5 steps) to 23 s (6 steps) on 16 vCPUs (AMD EPYC), summing to 2.0 min.", "r²SCAN+rVV10 single point with band energies, 2 runs (22 atoms, 8 k-points, cell with vacuum): 18 s (bands at 12 k-points) and 35 s (bands at 32 k-points) on 16 vCPUs (AMD EPYC).", "HSE06 single point with band energies (22 atoms, 4 k-points, bands at 1 k-point, cell with vacuum): 20 s on 32 vCPUs (AMD EPYC).", "HSE06 single point (22 atoms, 8 k-points): 12 s on 16 vCPUs (AMD EPYC).", "Together these used 85 vCPU-minutes."]}}